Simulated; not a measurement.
{"formula": "CdGaPS", "space_group": "R3m", "property": "point defect", "of": {"defect": "F on S's site"}, "method": {"name": "r²SCAN supercell at one k-point, searched from several starting structures in PBEsol, corrected for its size, and set against HSE06's band edges", "program": "VASP 6.6.1, with our DFT code for the band edges and the permittivity, and pydefect 0.10.1 for the correction"}, "notes": ["Charges from +1 to −3 were calculated, in a supercell of 48 atoms whose images lie 10.6 Å apart. There, at one mean-value k-point, away from Γ, VASP relaxed 18 defect structures with PBEsol, and then, with r²SCAN, the best at each charge that the defect held. A relaxation stops, often at its first step in the second functional, once it is predicted to gain under 4 meV more in the first or 8 meV in the second, and that gain is counted. One that runs out of steps may have up to 50 meV left. The size correction (after Kumagai and Oba) uses a static permittivity of 10.5 to 10.6 by axis.", "Only the nearest neighbours are listed, so longer bonds may be left out.", "The remaining notes are on the crystal's structure and ground state.", "The gap in r²SCAN is typically 20 to 30% too narrow, by our tests."], "caution": "Some of these results are doubtful; see the notes after them.", "structure": {"cell": {"a": 3.949, "c": 19.997}, "sites": [["Cd", "3a", 0, 0, 0], ["Ga", "3a", 0, 0, 0.4949], ["P", "3a", 0, 0, 0.1261], ["S", "3a", 0, 0, 0.6112]], "relaxed_in": "r²SCAN", "starting_structure": "a calculated one, made by putting other elements into a structure from the Materials Project or the Crystallography Open Database and relaxing it with the learned potential PET-OMat"}, "values": {"host_band_gap_eV": 2.13, "stable_charges": [1, -1], "further_charges_may_be_stable": true, "transition_levels": [{"charges": "+1/-1", "above_valence_band_eV": 1.51, "below_conduction_band_eV": 0.62}], "formation_energy_with_fermi_level_at_valence_band_top_eV": {"+1": -0.53, "0": 1.08, "-1": 2.5}, "formation_energy_with_fermi_level_in_mid_gap_eV": 0.54, "growth_for_these_energies": {"favours_the_defect": "most", "chemical_potentials_from_elements_at_0_K_eV": {"F": -3.74, "S": -1.62}, "in_equilibrium_with": ["the phases into which the crystal would decompose, in its place", "elemental Cd", "solid CdS from the Materials Project", "solid CdF₂ from the Materials Project"]}, "capture_of_a_carrier": {"charge_before": -1, "captures": "hole", "zero_phonon_line_eV": 1.41, "relaxation_energy_eV": 0.41, "mean_phonon_energy_meV": 24, "huang_rhys_factor": 17.4, "classical_barrier_to_nonradiative_capture_eV": 0.6, "emission_peak_if_radiative_eV": 1.0, "emission_width_at_300_K_eV": 0.36}}, "ground_state": {"method": "r²SCAN", "program": "our DFT code", "energy_above_hull_meV_per_atom": 39, "magnetic_order": "none"}, "notes_on_the_results": {"notes": ["Aligned by the mean electrostatic potential, HSE06's valence-band top lies 0.29 eV below r²SCAN's, and its conduction-band bottom 0.17 eV above r²SCAN's, whose gap is 1.67 eV with the supercell's settings. Unless it is said below, a deep level stays put while those edges move, so its depth changes by that edge's shift.", "The level (+1/−1) takes more than one electron at once, but there the charge 0 lies 0.10 eV higher, so near that a negative U isn't shown.", "At a charge of +1, it has 1 Ga at 1.99 Å and 3 Cd at 2.68 to 2.73 Å, where S had 1 Ga at 2.33 Å and 3 Cd at 2.54 Å, and lies 0.3 Å off the site. At a charge of −1, it has 1 Ga at 1.87 Å and 3 Cd at 2.53 to 2.65 Å, where S had 1 Ga at 2.33 Å and 3 Cd at 2.54 Å, and lies 0.8 Å off the site.", "These energies put the crystal 39 meV per atom above its competing phases of other formulas, so it is taken as level with them, which narrows the chemical potentials' range or fixes them.", "At a charge of −1 the defect can capture a hole from the valence-band top, which frees 1.41 eV. The atoms then move, by 5.9 amu^½ Å in mass-weighted distance, and give 0.41 eV to phonons, so the emission peaks at 1.00 eV. Of that relaxation, 0.07 eV is the correction for the cell's size, mostly for the ions' polarisation beyond it. The motion and its forces are only those within the cell. By the forces that set off that motion, the phonons' mean energy is 24 meV, and so the Huang–Rhys factor is 17. That makes the band 0.23 eV wide at half its height in the cold, and 0.36 eV at 300 K. The two states' parabolas cross 0.60 eV up, which is the classical barrier to capture without light. Any error in HSE06's gap passes into these energies. This capture is at the level (0/−1), 1.41 eV above the valence-band top and 0.71 eV below the conduction-band bottom. That isn't among the levels above, since the state at a charge of 0 misses being stable by 0.10 eV where it comes nearest. In that state, with one unpaired electron and 66% of the atoms' spin on three Cd, three P and one F, it has 1 Ga at 1.95 Å and 3 Cd at 2.56 Å, where S had 1 Ga at 2.33 Å and 3 Cd at 2.54 Å, and lies 0.5 Å off the site. Stiff modes rule the phonons' mean energy, so the Huang–Rhys factor is a lower bound. In our tests in GaN, this method's emission peaks were 0.15 to 0.9 eV too low.", "With the Fermi level at the valence-band top, the formation energy is 5.74 eV at a charge of −2 and 9.24 eV at −3. By these runs those charges are never stable, and in a larger cell the defect may not keep them.", "F₂ is taken as no richer than at 1000 K and 1 bar, and all else is at 0 K. With the Fermi level less than 0.53 eV above the valence-band top its energy is below zero, so it would form until it had pushed the Fermi level back."], "on_the_method": {"known_error": "Twenty donors' levels were 0.15 eV from measured ones on average, but the seven deeper than 0.1 eV were 0.4 off and the worst 1.4; formation energies were 0.5 eV off for Schottky and Frenkel pairs, nearly all in halides, and a like calculation of neutral oxygen vacancies was 0.8 eV off."}}, "run_times": {"this_property": ["Our DFT code, r²SCAN single point (4 atoms, 108 k-points): 5 s on 4 vCPUs (AMD EPYC).", "Our DFT code, HSE06 single point (4 atoms, 108 k-points): 11 s on 16 vCPUs (AMD EPYC).", "Our DFT code, r²SCAN single point with band energies (4 atoms, 256 k-points, bands at 4 k-points): 8 s on 4 vCPUs (AMD EPYC).", "Our DFT code, r²SCAN DFPT Γ-point phonons, permittivity and Born charges with their ground state (4 atoms, 196 k-points, 784-point k-mesh for the density and further k-points of its own for the field's response): 95 s on 4 vCPUs (AMD EPYC).", "pydefect, finite-size charge corrections, 20 runs: 2 to 3 s each on 4 vCPUs, summing to 46 s.", "Its runs, timed or not, include those on the perfect crystal, and any on an element, but not those behind its hull of competing phases."]}}